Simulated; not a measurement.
{"series": "Core levels after a step on hydroxylated α-Al₂O₃(0001), with 15.3 bridging OH per nm²: first MCl₄ binds at O–H and loses Cl as HCl; then the grafted group loses Cl as HCl to another O–H; and in this step the grafted group loses Cl as HCl to another O–H", "what_changes": "the central atom M", "about": "These values are gathered from the members' own records, and the series may have further members that aren't given here. A pair of members is compared in the methods that have both. The methods disagree on it if two put it in opposite orders, each by more than any stated margin, and it's otherwise too close to tell if one is within that margin. Signs are counted likewise. A percentage is null where the mean size is within the margin. Agreement between methods doesn't show that they're right.", "quantities": [{"quantity": "Cl 2p3/2 binding energy from the clean face's vacuum level, in eV", "methods_and_checks": ["Plane-wave PAW DFT in VASP 6.6.1, as the difference of total energies with and without a core hole, corrected on a surface for the hole's periodic images. Each functional takes the same structure, which r²SCAN+rVV10 in our DFT code relaxed, mostly from a learned potential's proposal. Each element's binding energies are tied to one measured line, so the functionals' agreement on their size shows little, and it's their changes between members that test them. The runs have a frozen core, and on our test molecules r²SCAN's 2p shifts of Al, Si, P and S were on average 6 to 7% larger than all-electron PySCF's, by up to 0.6 eV, and some metals' were off by as large a share or more. A small shift whose initial- and final-state parts nearly cancel can be off by a larger one. A member with unlike atoms of an element gives the sort that its note names. Unless the quantity names an element, that atom can be of another element from one member to the next, as the one that binds comes first. Outside metals each face has its own zero, its vacuum level, so a change of binding energy between faces includes that of their potentials, and spectra wouldn't show it as it stands. Members can differ in their site and coverage, and their own records have the known errors."], "members": [{"member": "Hf", "note": "2p3/2 of Cl in ClHf, bonded to Hf; its sort is unchecked against measurements", "r²SCAN": 203.06, "HSE06": 203.1, "PBEsol": 203.04}, {"member": "Ti", "note": "2p3/2 of Cl in ClTi, bonded to Ti; its sort is unchecked against measurements", "r²SCAN": 202.94, "HSE06": 203.0, "PBEsol": 202.91}, {"member": "Zr", "note": "2p3/2 of Cl in ClZr, bonded to Zr; its own record has a doubt; its sort is unchecked against measurements", "r²SCAN": 202.83, "HSE06": 202.89, "PBEsol": 202.82}], "agreement": {"margin": 0.1, "all methods": {"on_each_member's_sign": {"agree": 3, "disagree": 0}, "on_each_pair's_order": {"agree": 1, "disagree": 0, "too_close_to_tell": 2}}, "HSE06 against r²SCAN": {"on_each_member's_sign": {"agree": 3, "disagree": 0}, "on_each_pair's_order": {"agree": 2, "disagree": 0, "too_close_to_tell": 1}, "mean_difference": 0.0533, "mean_absolute_difference_as_percent_of_the_mean_size": 0.0, "mean_absolute_difference_in_changes_between_members_as_percent_of_their_mean_size": 8.7}, "PBEsol against r²SCAN": {"on_each_member's_sign": {"agree": 3, "disagree": 0}, "on_each_pair's_order": {"agree": 2, "disagree": 0, "too_close_to_tell": 1}, "mean_difference": -0.02, "mean_absolute_difference_as_percent_of_the_mean_size": 0.0, "mean_absolute_difference_in_changes_between_members_as_percent_of_their_mean_size": 8.7}}}, {"quantity": "shift from the substrate's own line, of a surface atom that the species has changed, in eV", "methods_and_checks": ["Plane-wave PAW DFT in VASP 6.6.1, as the difference of total energies with and without a core hole, corrected on a surface for the hole's periodic images. Each functional takes the same structure, which r²SCAN+rVV10 in our DFT code relaxed, mostly from a learned potential's proposal. Each element's binding energies are tied to one measured line, so the functionals' agreement on their size shows little, and it's their changes between members that test them. The runs have a frozen core, and on our test molecules r²SCAN's 2p shifts of Al, Si, P and S were on average 6 to 7% larger than all-electron PySCF's, by up to 0.6 eV, and some metals' were off by as large a share or more. A small shift whose initial- and final-state parts nearly cancel can be off by a larger one. A member with unlike atoms of an element gives the sort that its note names. Unless the quantity names an element, that atom can be of another element from one member to the next, as the one that binds comes first. Outside metals each face has its own zero, its vacuum level, so a change of binding energy between faces includes that of their potentials, and spectra wouldn't show it as it stands. Members can differ in their site and coverage, and their own records have the known errors."], "members": [{"member": "Hf", "note": "1s of surface O bonded to 2 Al, and to Hf of the species; its sort is unchecked against measurements", "r²SCAN": 0.14, "HSE06": 0.18, "PBEsol": 0.16}, {"member": "Ti", "note": "1s of surface O bonded to 2 Al, and to Ti of the species; its sort is unchecked against measurements", "r²SCAN": 0.22, "HSE06": 0.28, "PBEsol": 0.21}, {"member": "Zr", "note": "1s of surface O bonded to 2 Al, and to Zr of the species; its own record has a doubt; its sort is unchecked against measurements", "r²SCAN": 0.03, "HSE06": 0.07, "PBEsol": 0.05}], "agreement": {"margin": 0.1, "all methods": {"on_each_member's_sign": {"agree": 2, "disagree": 0, "too_close_to_tell": 1}, "on_each_pair's_order": {"agree": 2, "disagree": 0, "too_close_to_tell": 1}}, "HSE06 against r²SCAN": {"on_each_member's_sign": {"agree": 2, "disagree": 0, "too_close_to_tell": 1}, "on_each_pair's_order": {"agree": 2, "disagree": 0, "too_close_to_tell": 1}, "mean_difference": 0.0467, "mean_absolute_difference_as_percent_of_the_mean_size": 35.9, "mean_absolute_difference_in_changes_between_members_as_percent_of_their_mean_size": 10.5}, "PBEsol against r²SCAN": {"on_each_member's_sign": {"agree": 2, "disagree": 0, "too_close_to_tell": 1}, "on_each_pair's_order": {"agree": 2, "disagree": 0, "too_close_to_tell": 1}, "mean_difference": 0.01, "mean_absolute_difference_as_percent_of_the_mean_size": 12.8, "mean_absolute_difference_in_changes_between_members_as_percent_of_their_mean_size": 15.8}}}]}